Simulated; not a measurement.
{"film": "amorphous In–Ga–Zn oxide (In:Ga:Zn = 3:1:2)", "defect": "two H in an oxygen vacancy", "series": "Pairs of H in oxygen vacancies in amorphous In–Ga–Zn oxide (In:Ga:Zn = 3:1:2), from site to site", "method": "Plane-wave PAW DFT in our DFT code, at the one k-point (¼, ¼, ¼) and at the film's own fixed lattice. r²SCAN found the structures, with the middle of a smooth cutoff at 330 eV in the searches and then at 540 eV. HSE06, DD-PBE0 and HISS are single points at those structures, at 510 eV. DD-PBE0 has 1/ε∞ = 0.26 of exact exchange, by the film's calculated ε∞, and HISS is a double range-separated hybrid. An even number of electrons was relaxed without spin, and then tested for a lower magnetic state in r²SCAN, but in the hybrids only at saddles with a narrow gap. \"HSE06, relaxed\" is no single point, but has each structure converged again in HSE06. At each charge DFT relaxed starting structures about the site, and for a full shell that stayed there a learned potential proposed more. The lowest form at the site was taken, which needn't be the lowest in the cell. Where hops were searched, it then settled, step by step, into any lower minimum that it reaches with its electrons kept, either over less than 0.2 eV or, if that minimum is no hop away, by a way no higher than its lowest hop. Values are for the settled form unless they say otherwise. At charge 0 only forms with both H on metals were searched, and others may lie lower. At +2, which was searched less widely, the pair is H₂, or one H on metal with a hydroxyl near it. A formation energy has the Fermi level at the conduction edge, counts O from ½O₂ and H from ½H₂ at rest, and has Kumagai and Oba's correction for a charge's images. A level (q/q′) is the Fermi level at which those charges tie. Levels are counted from the same method's conduction edge in the perfect cell, with its atoms at rest, so a negative one is in the gap and a positive one in the band. That edge is at Γ, from a 2×2×2 mesh. Electrons that spread over more than a quarter of the atoms are the band's, and give no value. Atoms' shares and charges, lengths and harmonic wavenumbers are r²SCAN's. A free energy adds the ideal gas and three modes for each atom that comes or goes, and no other change in the film's vibrations or edges. To see whether the glass itself had relaxed, each full shell's form was undone, with any missing O put back in the best of up to 25 holes. A form one hop away wasn't, and may include such a gain. It's the end of one of the lowest few hops, and others may end lower. In, Ga and Zn count as bonded to O within 2.65, 2.35 and 2.5 Å, and to H within 2.45, 2.2 and 2.25. A bond to O is broken or made if it passes that by 0.15 Å on both sides. Coordinates are in Å from the O, the vacant site, the H or the middle of two H.", "film's_making": "The film is modelled by 7 cubic, periodic and stoichiometric cells of 168 atoms, with no surface and no hydrogen of their own. A learned potential cooled each from a melt, at 10 K/ps from 1,900 to 700 K, at no pressure. 1 more of this film's cells was dropped for beginning to crystallise. r²SCAN relaxed the cells to zero pressure, though a cube keeps a shear stress of about 1 GPa, and aged them: it put a vacancy (neutral, and +2) or a proton at each O, or a hydride beside each metal atom, relaxed, undid that and relaxed again, and kept any form that was over 0.04 eV lower with no O–O or metal–metal bond. A wider search can still find lower ones. A sputtered or ALD film isn't made so, and its structure may differ.", "known_errors": "At 34 sites r²SCAN's search was repeated with twice the effort and another seed. Of their 60 forms, 49 kept their energy within 0.05 eV. Seven came out lower, by up to 0.4 eV (about 30% of r²SCAN's gap), and four higher, by up to 0.75. Forms in five compositions were relaxed again in cells eight times as large, in r²SCAN at the lower cutoff and with no new search. Some bare vacancies then gave their electrons to the band, and fell by 0.4 to 1.5 eV (30% of r²SCAN's gap or more), so the small cell can hold forms that a film wouldn't. They were all three neutral ones whose filled level lay within 0.3 eV of the conduction edge, three of 13 from there to 0.7, and seven of nine at +1 within 0.6, but none of 13 deeper forms. With electrons kept at the defect, 39 levels moved by 0.05 eV (root mean square; 4% of that gap), and 81 formation energies by 0.06, but 20 others, in which more than five atoms move over 0.5 Å, by 0.18 (15%). At the same structures, 16 r²SCAN levels differed in VASP by 0.04 eV, and 40 formation energies by 0.07 (root mean squares; 3 and 5% of the gap). From each method's conduction edge, 29 levels lay on average 0.57 eV higher in r²SCAN than in the RPA with G₀W₀'s edge, and 0.40 higher in HSE06 (19 and 14% of G₀W₀'s gap). DD-PBE0's and HISS's differed from the RPA's by 2 and 5% of it (root mean squares), though their gaps are 17% wider.", "lab_check": "We found no measured thermodynamic level or formation energy of this defect in an amorphous film, so those and their trends with composition are unchecked. HSE06's gap of amorphous InGaZnO₄ is 21% under measured ones, and DD-PBE0's and HISS's are 8 to 9% over.", "cell": {"atoms": "In36 Ga12 Zn24 O96", "side_Å": 12.97, "film's_density_g/cm³": 6.19}, "site": "cell 1, site 154 (InGaZn2), an O that was chosen at random, apart from its cell's others", "that_O_in_the_perfect_film": {"its_metals_(and_how_many_O_each_has)": "Zn at 1.94 Å (4 O), Ga at 1.95 Å (5 O), Zn at 2.06 Å (4 O), In at 2.24 Å (5 O)", "Bader_charge_e": -1.27, "electron's_potential_energy_over_the_mean_at_O_eV": -0.7, "atoms_within_3.5_Å_xyz": "O 0.00 0.00 0.00; Zn -1.19 1.48 -0.42; Ga 1.39 0.31 1.33; Zn -1.53 -1.15 0.76; In 0.78 -0.52 -2.03; O 2.26 -1.44 0.61; O 0.08 1.44 2.50; O 2.38 1.73 0.51; O 0.73 -2.61 -1.40; O -1.63 1.29 -2.25; O 1.48 1.58 -2.24; O -0.73 -2.80 1.24; O -2.63 -1.52 -0.89; Zn 1.03 -3.02 0.52; O -0.61 3.33 -0.14; O -2.62 -0.26 2.17"}, "cell's_gap_eV": {"r²SCAN": 0.98, "HSE06": 2.08, "DD-PBE0": 2.86, "HISS": 2.97, "HSE06, relaxed": 2.13}, "calculated_static_permittivity_in_the_correction": 13.9, "charges": [{"charge": "+2", "starting_structures": "31", "hydrogen_is": "one H on metal and a hydroxyl", "hydrogen": [{"nearest_O_Å": 2.566, "its_metals": "Zn at 1.70 Å (3 O), Zn at 1.92 Å (3 O), Ga at 2.00 Å (4 O)", "other_H_Å": 2.92, "Bader_charge_e": -0.46}, {"nearest_O_Å": 1.024, "next_O_Å": 1.54, "between_those_O_Å": 2.55, "nearest_O's_metals": "Zn at 1.97 Å (3 O), In at 2.15 Å (6 O), In at 2.35 Å (5 O)", "other_H_Å": 2.92, "Bader_charge_e": 0.62}], "from_the_chosen_site_Å": 1.78, "film's_change": {"furthest_move": "In by 1.69 Å", "move_over_0.5_Å": "3 In, 4 Zn and 10 O", "bonds_broken": "9 In–O and 4 Zn–O", "bonds_made": "7 In–O and 6 Zn–O"}, "H's_wavenumbers_cm⁻¹": [2570, 1289, 1273, 1170, 868, 695], "formation_energy_eV": {"r²SCAN": 1.31, "HSE06": 1.58, "DD-PBE0": 2.27, "HISS": 2.58, "HSE06, relaxed": 1.62}, "of_which_the_images'_correction_in_r²SCAN_eV": 0.18, "to_add_for_a_free_energy_eV": {"note": "Those two gases can't be in equilibrium together. In H₂, water sets a far lower potential for O, which wasn't calculated."}}, {"charge": "+1", "starting_structures": "2, of which 2 gave electrons to the conduction band", "no_form": "r²SCAN found none here, and the hybrids weren't tried."}, {"charge": "0", "starting_structures": "39", "hydrogen_is": "two H on metals", "hydrogen": [{"nearest_O_Å": 2.579, "its_metals": "Zn at 1.63 Å (3 O), In at 1.90 Å (5 O)", "other_H_Å": 2.392, "Bader_charge_e": -0.45}, {"nearest_O_Å": 2.499, "its_metals": "Zn at 1.72 Å (3 O), Ga at 1.73 Å (4 O)", "other_H_Å": 2.392, "Bader_charge_e": -0.47}], "from_the_chosen_site_Å": 0.34, "film's_change": {"furthest_move": "Zn by 1.52 Å", "move_over_0.5_Å": "4 Zn, 3 In and 11 O", "bonds_broken": "9 In–O and 4 Zn–O", "bonds_made": "8 In–O and 6 Zn–O"}, "H's_wavenumbers_cm⁻¹": [1764, 1453, 884, 828, 631, 560], "formation_energy_eV": {"r²SCAN": 3.79, "HSE06": 3.76, "DD-PBE0": 3.76, "HISS": 4.02, "HSE06, relaxed": 3.73}, "to_add_for_a_free_energy_eV": {"note": "Those two gases can't be in equilibrium together. In H₂, water sets a far lower potential for O, which wasn't calculated."}}], "level_(+2/0)_from_the_conduction_edge_eV": {"r²SCAN": 1.24, "HSE06": 1.09, "DD-PBE0": 0.75, "HISS": 0.72, "HSE06, relaxed": 1.05}, "stable_charge_at_the_conduction_edge,_before_any_hop": {"r²SCAN": "+2", "HSE06": "+2", "DD-PBE0": "+2", "HISS": "+2", "HSE06, relaxed": "+2"}, "those_methods_agree_on_it": true, "notes": ["At charge +2, the film doesn't go back once the defect is undone, but in r²SCAN stays 0.07 eV over where it began."], "note_on_the_runs": "A run of rough relaxations has up to four, with the time of all and the steps of the longest.", "run_times": ["rough r²SCAN relaxations of a search, in our DFT code, 35 runs (168 to 169 atoms): 56 to 722 s each on 8 vCPUs (AMD EPYC).", "relaxations with a learned potential, and not DFT, 2 runs (169 atoms): 6 to 9 s each on one shared H100.", "r²SCAN relaxation and single point, in our DFT code, 4 runs (168 to 169 atoms): 209 to 336 s each on 8 vCPUs (AMD EPYC, Intel Xeon).", "single points in HSE06, DD-PBE0, HISS, with the search for lower states, in our DFT code, 3 runs (168 to 169 atoms): 37 to 48 s each on one H200.", "HSE06 relaxation and single point, in our DFT code, 3 runs (168 to 169 atoms): 22 to 37 s each on one H200.", "r²SCAN force constants by finite differences, in our DFT code, 3 runs (168 to 169 atoms): 280 to 695 s each on 8 vCPUs (AMD EPYC).", "the molecule O₂ in each method, in our DFT code (2 atoms): 46 s on one H200.", "the molecule H₂ in each method, in our DFT code (2 atoms): 46 s on one H200.", "rough r²SCAN relaxations of a search, in our DFT code (168 atoms): 13 s on one H200.", "r²SCAN relaxation and single point, in our DFT code (168 atoms): 13 s on one H200.", "single points in r²SCAN, HSE06, DD-PBE0, HISS, with the search for lower states, in our DFT code (168 atoms): 118 s on one H200.", "single points in HSE06, with the search for lower states, in our DFT code (168 atoms): 37 s on one H200."]}